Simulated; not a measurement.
{"formula": "C28H26N2Te2", "space_group": "P-1", "property": "spin–orbit splittings at the band edges", "method": {"name": "r²SCAN with spin–orbit coupling", "program": "dft", "known_error": "In our tests on 11 semiconductors with no atom heavier than tellurium, r²SCAN's split-off energies were typically 5% under the measured ones (in Carrier and Wei, arXiv:cond-mat/0403409), while its gaps are usually too narrow, and its spin splittings have had only one test against measurement (Sakano et al., arXiv:1205.3005)."}, "notes": ["The bands, and so the gap, were made self-consistent with spin–orbit coupling, with no atom moved.", "The crystal has an inversion, which with time reversal keeps every level twofold, so no band's spins are split."], "caution": "The crystal's structure or ground state is in some doubt; see the notes after the results.", "values": {"r²SCAN_gap_without_the_coupling_eV": 1.42, "r²SCAN_gap_with_the_coupling_eV": 1.42, "valence_top_at": "Γ", "conduction_bottom_at": "Γ", "valence_spin_splitting_meV": 0, "valence_spin_splitting_coefficient_α_eV_Å": 0, "conduction_spin_splitting_meV": 0, "conduction_spin_splitting_coefficient_α_eV_Å": 0}, "structure": {"cell": {"a": 5.853, "b": 7.662, "c": 13.825, "alpha": 100.36, "beta": 90.21, "gamma": 106.13}, "sites": [["C", "2i", 0.011, 0.036, 0.1906], ["C", "2i", 0.204, 0.3851, 0.4481], ["C", "2i", 0.2341, 0.0932, 0.8361], ["C", "2i", 0.2853, 0.4688, 0.3668], ["C", "2i", 0.2947, 0.245, 0.4708], ["C", "2i", 0.2998, 0.6807, 0.1155], ["C", "2i", 0.3241, 0.1481, 0.9341], ["C", "2i", 0.3499, 0.6823, 0.9351], ["C", "2i", 0.3819, 0.1551, 0.7631], ["C", "2i", 0.3851, 0.7327, 0.2136], ["C", "2i", 0.4444, 0.7396, 0.0404], ["C", "2i", 0.4608, 0.4122, 0.3126], ["C", "2i", 0.4483, 0.7243, 0.6632], ["C", "2i", 0.467, 0.1901, 0.4156], ["H", "2i", 0.0213, 0.1744, 0.1768], ["H", "2i", 0.0614, 0.0514, 0.2684], ["H", "2i", 0.1455, -0.0122, 0.1477], ["H", "2i", 0.1175, 0.5963, 0.0964], ["H", "2i", 0.1713, 0.6985, 0.9276], ["H", "2i", 0.2122, 0.0996, 0.9919], ["H", "2i", 0.2273, 0.1834, 0.5335], ["H", "2i", 0.314, 0.1117, 0.6868], ["H", "2i", 0.3095, 0.7634, 0.7061], ["H", "2i", 0.3369, 0.5364, 0.9074], ["H", "2i", 0.4644, 0.7646, 0.8879], ["H", "2i", 0.4624, 0.9167, 0.5656], ["H", "2i", 0.4704, 0.5228, 0.7487], ["N", "2i", 0.0425, 0.4385, 0.5117], ["Te", "2i", 0.1462, 0.6741, 0.3296]], "relaxed_in": "r²SCAN+rVV10", "starting_structure": "a measured one from the Crystallography Open Database"}, "ground_state": {"method": "r²SCAN+rVV10", "program": "dft", "energy_above_hull_meV_per_atom": 199, "magnetic_order": "none"}, "notes_on_the_results": {"notes": ["Without the coupling, neither edge is a threefold level that lies clear of the other bands, so no split-off energy is given.", "The remaining notes are on the crystal's structure and ground state.", "Its volume ends 5% smaller than in the measured structure from which it began. The calculation leaves out thermal and zero-point expansion.", "In our tests on crystals of molecules, so narrow a gap in r²SCAN+rVV10 was typically 25 to 40% narrower than HSE06's, which may itself be too narrow."]}, "run_times": {"this_property": ["r²SCAN single point, 2 runs (58 atoms): 12 s (18 k-points) and 34 s (72 k-points) on 16 vCPUs (Intel Xeon).", "r²SCAN single point with band energies, 2 runs (58 atoms, 18 k-points): 13 s (bands at 81 k-points) and 20 s (bands at 7 k-points) on 16 vCPUs.", "r²SCAN+SOC single point with band energies (58 atoms, 18 k-points, with a search for the band edges over many further k-points): 14 s on 16 vCPUs (AMD EPYC).", "Together these used 25 vCPU-minutes."]}}